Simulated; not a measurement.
{"formula": "SmCoSi3", "space_group": "I4mm", "property": "electric field gradients and quadrupole couplings", "method": {"name": "r²SCAN", "program": "our DFT code", "known_error": "In our tests on 74 crystals, 83 quadrupole couplings of various elements lay typically 10% from the measured ones, and within 25% four times in five, though small ones can be far off."}, "notes": ["The gradients are for atoms at rest. Vzz is the tensor's principal value of largest size. A coupling is the size of eQVzz/h, for the isotope's tabulated quadrupole moment Q (Stone, IAEA, INDC(NDS)-0833, 2021). A site's number counts its element's sites in the structure's order.", "In our tests on five metals of lanthanides with 4f in the core, each relaxed in both codes, our DFT code's and VASP's gradients at atoms other than the lanthanide and Pt differed by up to a quarter, and small ones and their asymmetries by more.", "Any hyperfine field from the 4f moments of Sm is left out.", "The remaining notes are on the crystal's structure and ground state.", "Sm is calculated as trivalent, with its 4f electrons held in the core, so their moment and levels are left out. Its PAW file is pslibrary's, regenerated with an added f projector that was set by agreement with VASP."], "caution": "Some of these results are doubtful; see the notes after them.", "values": {"sites": {"Sm": {"Vzz_1e21_V_per_m2": null}, "Co": {"Vzz_1e21_V_per_m2": -1.71, "asymmetry": 0.0, "Vzz_axis": "along c (towards a neighbouring Si)", "isotope": "59Co", "quadrupole_coupling_size_MHz": 17.3, "highest_NQR_line_MHz": 3.71}, "Si1": {"Vzz_1e21_V_per_m2": -3.38, "asymmetry": 0.0}, "Si2": {"Vzz_1e21_V_per_m2": 5.74, "asymmetry": 0.28}}}, "structure": {"cell": {"a": 4.082, "c": 9.529}, "sites": [["Sm", "2a", 0, 0, 0], ["Co", "2a", 0, 0, 0.343], ["Si", "2a", 0, 0, 0.5765], ["Si", "4b", 0, 0.5, 0.243]], "relaxed_in": "r²SCAN", "starting_structure": "a calculated one from the Materials Project"}, "ground_state": {"method": "r²SCAN", "program": "our DFT code", "energy_above_hull_meV_per_atom": 0, "magnetic_order_without_4f_moments": "none"}, "notes_on_the_results": {"notes": ["In 10²¹ V/m², Vzz comes out as +3.21 (asymmetry 0.00) at Sm. That isn't given as a value, since the 4f electrons are frozen as a round shell, which leaves out their own gradient.", "By Löwdin's projections, Co's d orbitals hold 8.09 electrons, and dxy + dx²−y² − (dxz + dyz)/2 − dz² is −0.04, with z along the axis of Vzz. These counts move charge from anions to cations, so they compare only between sites with like neighbours, and to about 0.03 electron. A positive imbalance makes Vzz more positive, but uneven p orbitals, which aren't counted, often outweigh it.", "At Si1 and Si2, a coarser mesh of k-points may change the gradient by up to a quarter, or by 0.04 × 10²¹ V/m² where it is small.", "The remaining notes are on the crystal's structure and ground state.", "Learned potentials relaxed some other structures of this formula and put them higher, and DFT didn't calculate them, so one may still be lower."]}, "run_times": {"this_property": ["Our DFT code, r²SCAN single point with electric field gradients, 2 runs (5 atoms): 19 s (2,304 k-points) and 31 s (4,800 k-points) on 4 vCPUs (AMD EPYC).", "Our DFT code, r²SCAN single point (5 atoms, 1,152 k-points): 14 s on 4 vCPUs (AMD EPYC).", "Together these used 4.3 vCPU-minutes."]}}